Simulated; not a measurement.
{"formula": "Ge3SeS2", "space_group": "P2_1/m", "property": "point defect", "of": {"defect": "interstitial H"}, "method": {"name": "HSE06 supercell at one k-point, with the atoms held where r²SCAN+rVV10 left them after a search in PBEsol, and corrected for its size", "program": "VASP 6.6.1, with our DFT code for the band gap and the permittivities, and pydefect 0.10.1 for the correction", "known_error": "Hydrogen's levels were 0.09 eV from measured ones on average in eight semiconductors."}, "notes": ["Charges from +1 to −1 were calculated, in a supercell of 72 atoms whose images lie 11.6 Å apart. There, at one mean-value k-point, away from Γ, VASP relaxed 14 defect structures with PBEsol, and then, with r²SCAN+rVV10, the best at each charge that the defect held. A relaxation stops, often at its first step in the second functional, once it is predicted to gain under 4 meV more in the first or 8 meV in the second, and that gain is counted. One that runs out of steps may have up to 50 meV left. The size correction (after Kumagai and Oba) uses a static permittivity of 18 to 32 by axis.", "Only its likeliest places were calculated, so a lower one may have been missed. Only the nearest neighbours are listed, so longer bonds may be left out."], "caution": "The crystal's structure or ground state is in some doubt; see the notes after the results.", "values": {"host_band_gap_eV": 0.9, "stable_charges": [1, -1], "transition_levels": [{"charges": "+1/-1", "above_valence_band_eV": 0.48, "below_conduction_band_eV": 0.42}]}, "structure": {"cell": {"a": 5.785, "b": 3.664, "c": 12.435, "beta": 98.87}, "sites": [["Ge", "2e", 0.1215, 0.25, 0.1519], ["Ge", "2e", 0.255, 0.25, 0.4931], ["Ge", "2e", 0.3393, 0.25, 0.8312], ["Se", "2e", 0.5227, 0.25, 0.2841], ["S", "2e", 0.7333, 0.25, 0.9491], ["S", "2e", 0.9478, 0.25, 0.6117]], "relaxed_in": "r²SCAN+rVV10", "starting_structure": "a calculated one from the Alexandria database"}, "ground_state": {"method": "r²SCAN+rVV10", "program": "our DFT code", "energy_above_hull_meV_per_atom": 64, "magnetic_order": "none"}, "notes_on_the_results": {"notes": ["VASP then ran HSE06 on two of the defect's structures and on the perfect cell, with the atoms held. Those are the states that were stable in r²SCAN or might become so, and the hybrid hasn't tested any other charge. The valence-band top is the perfect cell's highest level, moved by r²SCAN's step from its k-point to the true top, and the gap of 0.9 eV is HSE06's by our DFT code.", "As the Fermi level rises through the gap, the defect's charge goes from +1 to −1. (+1/−1) lies 0.48 eV above the valence-band top and 0.42 eV below the conduction-band bottom. It takes more than one electron at once (negative U), and there the charge 0 lies 0.41 eV higher by a hydrogen-like estimate.", "Counting from the valence-band top, the study from r²SCAN+rVV10's energies, in the same gap, has (+1/−1) at 0.40 eV.", "At a charge of +1, it has 1 S at 1.37 Å, and 2 Ge atoms have moved 0.6 to 0.8 Å away from it. At a charge of −1, it has 2 Ge at 1.73 to 1.76 Å.", "The remaining notes are on the crystal's structure and ground state.", "At its size, the gap in r²SCAN+rVV10 is typically 20 to 40% too narrow, by our tests, and can be under half the real one."]}, "run_times": {"this_property": ["Our DFT code, r²SCAN single point, 2 runs (12 atoms): 9 s (40 k-points) and 20 s (144 k-points) on 4 vCPUs (AMD EPYC).", "Our DFT code, r²SCAN single point with band energies (12 atoms, 100 k-points, bands at 148 k-points): 15 s on 16 vCPUs (AMD EPYC).", "Our DFT code, r²SCAN single point with band energies, 2 runs (12 atoms, 100 k-points): 17 s (bands at 22 k-points) and 17 s (bands at 30 k-points) on 4 vCPUs (AMD EPYC).", "Our DFT code, HSE06 single point with band energies (12 atoms, 70 k-points, bands at 6 k-points): 3.4 min on 16 vCPUs (AMD EPYC).", "Our DFT code, r²SCAN single point with band energies (12 atoms, 70 k-points, bands at 4 k-points): 19 s on 4 vCPUs (AMD EPYC).", "Our DFT code, r²SCAN DFPT Γ-point phonons, permittivity and Born charges with their ground state (12 atoms, 100 k-points, further k-points of its own for the field's response): 1.7 min on 16 vCPUs (AMD EPYC).", "pydefect, finite-size charge corrections, 16 runs: 2 to 4 s each on 4 vCPUs (AMD EPYC), summing to 44 s.", "Its runs, timed or not, include those on the perfect crystal, and the semilocal search for the defect's structures."]}}